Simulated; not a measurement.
{"material": "amorphous Sb₅₄Te₄₆", "family": "infrared chalcogenide glasses", "design": {"base": "Sb", "second": "Te", "second_percent": 46, "third": null, "third_percent": 0, "fourth": null, "fourth_percent": 0}, "nominal_atomic_percent": {"Sb": 54.0, "Te": 46.0}, "method": "One cell of this glass, which learned potentials quenched from the melt and DFT then relaxed. One cell's values scatter about the glass's. The melts were cooled under a load, which was chosen to bring six trial glasses near their measured densities. So fast a quench leaves more disorder than a real glass has, and the composition may really crystallise or unmix. The cells were relaxed in r²SCAN+rVV10 at one k-point, without spin, first by VASP and then more tightly by our DFT code, which moved this cell's atoms by up to 0.07 Å. The density, the neighbours, the spectrum and HSE06's levels are our DFT code's, of the cells as it left them. The moduli, the formation energy and any dielectric constant are VASP's, of the cells as VASP had left them. A cell counts as relaxed if no force is over 0.15 eV/Å. A learned potential proposes how the ions follow a strain or a field, and directions in which it slides are pinned. That can leave one cell's modulus a fifth too high. The moduli are Voigt's averages, an upper bound. Neighbours are counted within 0.4 Å of the sum of their covalent radii but not across four-membered rings, and their means are over the atoms. The mean bond length averages each kind of bond's median. The formation energy is from the elements' crystals and molecules, whose runs had their own cutoff and k-meshes, with no correction. The electrons' responses are plain r²SCAN's. The spectrum is our DFT code's, of independent electrons on a 2×2×2 mesh, with the empty bands raised by HSE06's shift. Tauc's line is fitted where α is 100,000 to 400,000 per cm. The index is at 1550 nm, from that spectrum alone. The index leaves out the defects' absorption, below the Tauc gap or under 0.25 eV in r²SCAN. A nearly gapless cell's index can be a fifth from the others'. In plain r²SCAN this cell's gap is 0.59 eV at Γ, but 0.37 eV on the spectrum's mesh, so a gap at Γ overstates its band gap.", "check_against_measurements": {"summary": "Against measurements on chalcogenide films and glasses, this method's mean error, and its root-mean-square error in a change, were: density 3% low and 4% (32 cases, and 1 with no value); Young's modulus 14% low and 20% (32 cases); index 7% high and 11% (18 cases); dielectric constant κ 4% high and 24% (8 cases, and 2 with no value); Tauc gap 22% low and 29% (27 cases). Over amorphous materials of all sorts, they were 1% high and 2% for 50 bond lengths, and 1% high and 13% for 53 coordination numbers. Between like materials the Tauc gap did no better than predicting no change. There were too few cases to judge dielectric constant κ. No formation energy or thermal conductivity was compared. The check didn't have our DFT code's relaxation, spectra and levels, so the errors with those are untested.", "properties": {"density": {"bar": "met", "least_change_taken_as_resolved": "10%"}, "Young's modulus": {"bar": "missed, with an error in a change of 20%, against a bar of 13% and 44% for predicting no change", "least_change_taken_as_resolved": "22%"}, "refractive index": {"bar": "missed, with an error in a change of 11%, against a bar of 3.5% and 22% for predicting no change", "least_change_taken_as_resolved": "13%"}, "mean bond length": {"bar": "missed, with an error in a change of 2.7% among films, against a bar of 2% and 22% for predicting no change", "least_change_taken_as_resolved": "4%"}, "mean coordination number": {"bar": "missed, with an error in a change of 13% (15% among films), against a bar of 10% and 69% for predicting no change", "least_change_taken_as_resolved": "17%"}}, "failed": {"Tauc gap, between like materials": "an error in a change of 29%, against a bar of 9% and 24% for predicting no change"}}, "atoms_in_the_cell": {"Sb": 54, "Te": 46}, "density_g_per_cm3": 5.884, "youngs_modulus_gpa": null, "mean_coordination": 2.8, "mean_bond_length_angstrom": 2.887, "formation_energy_ev_per_atom": 0.029, "refractive_index": 5.165, "tauc_gap_ev": 0.594, "bulk_modulus_gpa": null, "shear_modulus_gpa": null, "hse06_gap_between_levels_at_gamma_ev": 0.784, "failures": ["It gave no response to a field. The electrons didn't reach self-consistency."], "structure_from_the_learned_potential": {"cubic_cell_side_angstrom": 14.897, "positions_angstrom": {"Sb": [[0.648, 13.37, 10.299], [12.405, 9.346, 14.488], [7.466, 11.166, 10.283], [4.389, 4.947, 2.904], [13.399, 11.487, 10.661], [6.157, 6.787, 5.877], [4.809, 2.37, 8.243], [1.649, 9.205, 9.861], [9.347, 5.19, 10.686], [14.25, 7.181, 1.053], [5.797, 10.848, 6.155], [4.592, 2.248, 1.776], [3.735, 3.837, 11.94], [0.736, 2.379, 9.159], [1.664, 10.006, 13.174], [9.024, 4.17, 4.09], [14.844, 14.846, 7.723], [0.453, 1.159, 12.957], [6.928, 9.139, 2.393], [9.243, 13.316, 11.11], [13.376, 11.604, 3.266], [2.343, 2.723, 6.833], [7.045, 8.808, 7.802], [1.788, 7.776, 2.479], [5.493, 0.705, 4.672], [8.868, 9.334, 12.105], [2.727, 5.535, 6.502], [8.456, 7.434, 4.24], [8.593, 13.226, 6.905], [8.199, 11.424, 4.617], [7.118, 6.567, 14.028], [1.41, 6.257, 10.145], [1.913, 13.791, 2.421], [12.505, 13.803, 14.464], [12.052, 0.351, 8.349], [11.644, 6.505, 9.433], [1.388, 11.152, 6.439], [11.572, 14.589, 5.556], [10.251, 5.932, 6.847], [9.607, 11.631, 1.223], [7.872, 2.839, 0.392], [6.364, 0.679, 12.316], [6.004, 13.094, 8.255], [3.972, 14.762, 6.965], [0.236, 6.5, 7.529], [11.203, 12.588, 9.01], [11.423, 2.394, 13.339], [5.116, 11.706, 11.929], [5.156, 8.506, 0.015], [10.984, 5.742, 2.584], [5.272, 11.824, 1.829], [13.475, 3.735, 4.962], [0.75, 7.24, 13.43], [14.778, 4.299, 0.844]], "Te": [[13.051, 14.855, 11.648], [4.065, 5.809, 9.301], [14.536, 0.68, 0.697], [14.148, 9.885, 8.392], [6.525, 3.534, 12.162], [3.508, 1.323, 10.59], [12.546, 6.586, 4.82], [14.183, 0.628, 4.836], [4.675, 8.692, 4.278], [13.77, 4.083, 13.038], [11.348, 9.736, 2.615], [13.384, 8.178, 11.977], [9.076, 1.773, 2.651], [11.271, 13.716, 2.233], [7.012, 7.365, 11.227], [7.608, 0.452, 9.755], [8.708, 0.381, 13.962], [10.754, 11.532, 13.346], [2.99, 8.94, 7.333], [2.571, 10.335, 0.953], [10.901, 3.023, 6.038], [13.643, 4.1, 8.001], [9.908, 4.599, 14.311], [2.9, 2.575, 14.414], [2.37, 1.52, 3.408], [2.902, 12.11, 9.154], [14.258, 11.537, 0.012], [5.577, 3.504, 5.29], [7.993, 0.908, 6.077], [6.769, 11.352, 14.217], [7.373, 13.461, 2.83], [10.591, 9.144, 9.815], [3.448, 6.225, 0.281], [0.102, 9.379, 4.471], [12.376, 11.893, 5.937], [10.663, 2.646, 10.656], [1.948, 13.548, 12.784], [9.555, 8.976, 6.516], [7.132, 5.465, 2.052], [7.941, 4.741, 8.272], [4.137, 9.006, 11.963], [12.442, 3.319, 2.121], [1.4, 5.1, 3.824], [3.476, 12.365, 4.424], [4.012, 14.059, 0.545], [9.134, 8.241, 0.251]]}}, "structure_relaxed_by_dft": {"cubic_cell_side_angstrom": 15.201, "positions_angstrom": {"Sb": [[0.548, 13.847, 10.488], [12.727, 9.211, 14.819], [7.736, 11.275, 10.692], [4.583, 4.747, 3.152], [13.636, 11.866, 10.797], [6.11, 7.045, 5.873], [4.767, 2.523, 8.418], [1.608, 9.475, 10.11], [9.674, 5.383, 10.88], [14.708, 7.211, 1.038], [5.988, 11.082, 6.349], [4.525, 2.116, 1.758], [3.769, 4.091, 12.006], [0.543, 2.6, 9.243], [1.739, 10.096, 13.615], [9.246, 4.198, 4.079], [14.848, 0.144, 7.897], [0.617, 1.218, 13.311], [7.09, 9.387, 2.409], [9.517, 13.475, 11.47], [13.702, 11.654, 3.455], [2.298, 2.831, 7.001], [7.295, 8.874, 7.821], [1.875, 7.767, 2.631], [5.67, 0.658, 4.855], [9.275, 9.44, 12.326], [2.643, 5.619, 6.542], [8.356, 7.414, 4.087], [8.653, 13.476, 7.126], [8.33, 11.697, 4.774], [7.415, 6.604, 14.342], [1.291, 6.493, 10.26], [1.855, 14.046, 2.699], [13.568, 13.605, 14.56], [11.987, 0.341, 8.338], [11.865, 6.78, 9.47], [1.39, 11.485, 6.656], [11.83, 14.771, 5.529], [10.394, 6.123, 6.967], [10.058, 11.924, 0.986], [8.03, 2.935, 0.315], [6.373, 0.828, 12.535], [6.168, 13.501, 8.67], [4.226, 15.117, 7.282], [0.233, 6.701, 7.611], [11.364, 12.842, 9.23], [11.645, 2.473, 13.517], [5.329, 11.949, 12.251], [5.237, 8.623, 0.117], [11.194, 5.796, 2.537], [5.524, 12.232, 1.803], [13.606, 3.839, 4.999], [0.988, 7.27, 13.75], [14.966, 4.311, 0.79]], "Te": [[13.148, 0.234, 12.201], [3.992, 5.934, 9.632], [14.938, 0.614, 0.722], [14.412, 10.177, 8.671], [6.571, 3.646, 12.216], [3.459, 1.525, 10.768], [12.745, 6.65, 4.804], [14.443, 0.642, 5.044], [4.761, 9.173, 4.532], [13.947, 4.22, 13.333], [11.492, 10.043, 2.666], [13.88, 8.29, 12.366], [9.306, 1.845, 2.537], [11.646, 14.224, 1.392], [7.275, 7.469, 11.662], [7.799, 0.296, 10.082], [8.789, 0.568, 14.062], [11.314, 11.564, 13.57], [2.919, 9.218, 7.559], [3.048, 10.328, 0.938], [11.11, 2.934, 5.971], [13.865, 4.324, 7.955], [9.943, 4.837, 14.525], [2.937, 2.768, 14.69], [2.426, 1.534, 3.512], [2.678, 12.485, 9.34], [14.784, 10.946, 0.511], [5.772, 3.445, 5.472], [8.195, 0.828, 6.157], [6.969, 11.928, 14.544], [7.648, 13.754, 2.973], [10.806, 9.362, 9.938], [3.609, 6.373, 0.502], [0.103, 9.612, 4.592], [12.629, 12.098, 6.093], [10.989, 2.841, 10.826], [1.645, 13.712, 13.08], [9.74, 8.973, 6.414], [7.179, 5.422, 2.121], [8.16, 5.033, 8.523], [4.283, 9.302, 12.249], [12.608, 3.366, 2.034], [1.426, 5.163, 3.931], [3.425, 12.698, 4.708], [3.818, 14.194, 0.662], [9.106, 8.486, 0.446]]}}, "structure_as_vasp_had_left_it": {"cubic_cell_side_angstrom": 15.203, "positions_angstrom": {"Sb": [[0.504, 13.81, 10.499], [12.702, 9.191, 14.828], [7.737, 11.263, 10.689], [4.573, 4.764, 3.149], [13.601, 11.812, 10.794], [6.124, 7.041, 5.878], [4.805, 2.492, 8.433], [1.617, 9.478, 10.11], [9.68, 5.402, 10.872], [14.703, 7.226, 1.048], [6.0, 11.093, 6.337], [4.526, 2.124, 1.747], [3.773, 4.051, 12.033], [0.585, 2.582, 9.277], [1.722, 10.106, 13.61], [9.244, 4.207, 4.085], [14.886, 0.128, 7.921], [0.561, 1.243, 13.282], [7.087, 9.403, 2.414], [9.519, 13.469, 11.479], [13.699, 11.675, 3.433], [2.329, 2.817, 7.015], [7.308, 8.888, 7.825], [1.868, 7.798, 2.646], [5.685, 0.665, 4.834], [9.282, 9.416, 12.322], [2.691, 5.617, 6.586], [8.374, 7.429, 4.085], [8.663, 13.469, 7.11], [8.342, 11.687, 4.736], [7.379, 6.616, 14.348], [1.304, 6.496, 10.282], [1.829, 14.067, 2.681], [13.56, 13.6, 14.547], [12.016, 0.349, 8.364], [11.881, 6.773, 9.439], [1.407, 11.496, 6.664], [11.845, 14.809, 5.541], [10.396, 6.113, 6.935], [10.039, 11.925, 0.985], [8.049, 2.938, 0.324], [6.391, 0.801, 12.553], [6.174, 13.478, 8.656], [4.232, 15.103, 7.258], [0.253, 6.693, 7.618], [11.349, 12.838, 9.213], [11.619, 2.478, 13.543], [5.315, 11.947, 12.24], [5.226, 8.634, 0.109], [11.202, 5.813, 2.545], [5.492, 12.234, 1.806], [13.626, 3.851, 5.01], [0.983, 7.268, 13.755], [14.986, 4.318, 0.815]], "Te": [[13.139, 0.23, 12.179], [4.004, 5.936, 9.631], [14.918, 0.621, 0.707], [14.421, 10.161, 8.649], [6.579, 3.628, 12.253], [3.487, 1.48, 10.782], [12.742, 6.676, 4.824], [14.46, 0.684, 5.058], [4.762, 9.167, 4.529], [13.97, 4.19, 13.349], [11.489, 10.042, 2.667], [13.853, 8.256, 12.372], [9.331, 1.841, 2.551], [11.653, 14.211, 1.41], [7.254, 7.463, 11.652], [7.795, 0.287, 10.079], [8.83, 0.558, 14.067], [11.296, 11.562, 13.563], [2.943, 9.221, 7.561], [3.007, 10.348, 0.949], [11.112, 2.981, 6.017], [13.9, 4.306, 7.983], [9.967, 4.84, 14.538], [2.907, 2.78, 14.69], [2.413, 1.557, 3.493], [2.682, 12.501, 9.351], [14.765, 10.95, 0.495], [5.773, 3.456, 5.478], [8.207, 0.833, 6.153], [6.949, 11.949, 14.542], [7.634, 13.765, 2.954], [10.799, 9.356, 9.913], [3.603, 6.378, 0.493], [0.103, 9.629, 4.583], [12.652, 12.13, 6.089], [10.995, 2.856, 10.838], [1.618, 13.716, 13.088], [9.746, 9.0, 6.391], [7.187, 5.42, 2.111], [8.156, 5.025, 8.521], [4.272, 9.289, 12.266], [12.619, 3.37, 2.055], [1.437, 5.176, 3.958], [3.422, 12.712, 4.685], [3.8, 14.207, 0.644], [9.097, 8.497, 0.43]]}}, "notes_on_the_results": {"why_null": "Values of youngs_modulus_gpa, bulk_modulus_gpa and shear_modulus_gpa that aren't known to be sound are left out."}, "run_times": ["melt and quench on a learned NEP in LAMMPS, and an anneal on PET-MAD-S 1.6, 6 runs (100 atoms): 1,356 to 1,401 s each on 4 vCPUs (AMD EPYC).", "r²SCAN+rVV10 relaxation in our DFT code, 6 runs (100 atoms): 61 to 158 s each on 8 vCPUs (AMD EPYC).", "r²SCAN optical spectrum and HSE06 levels in our DFT code, 6 runs (100 atoms): 124 to 224 s each on 16 vCPUs (AMD EPYC)."]}